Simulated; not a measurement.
{"formula": "Sr2PdPt4Sb3", "space_group": "P-4m2", "property": "relaxed structure and formation energy", "method": {"name": "r²SCAN", "program": "our DFT code", "known_error": "On compounds other than oxides and halides in our tests, it missed measured formation enthalpies by 0.06 eV per atom and volumes by 1.6% on average. Its competing phases and elements may have used any of our builds. Put on one zero, their energies agreed within 0.13 meV per atom in nine of ten, but about one magnetic run in fifty ended in another state."}, "notes": ["A learned potential took the relaxation's first steps, and DFT finished it. No distortion of lower symmetry was looked for, except any that an order of spins or orbitals brings, so the crystal may be unstable against one.", "The values with spin–orbit coupling rest on a further run, with no atom moved. All the others leave it out. In our tests on six compounds, our DFT code and VASP differed by 0.01 eV per atom on average in the coupling's effect on the formation energy.", "The hull is built from a list of measured and predicted phases of these elements, in the same method. Most of those were relaxed by a learned potential and then loosely by DFT, which in a few left the potential's cell as it was.", "In our tests the cohesive energies of 22 transition metals missed by 0.4 eV per atom on average, and a compound carries its elements' errors in proportion.", "The states at the Fermi level are averaged over about 0.1 eV.", "A label such as Pt1 counts that element's sites, in the structure's order.", "The formation energy is relative to fcc Sr (ferromagnetic in r²SCAN, unlike the real metal; the moments lower that metal by about 8 meV per Sr atom), fcc Pd (ferromagnetic in r²SCAN, unlike the real metal; the moments lower that metal by about 10 meV per Pd atom), fcc Pt and rhombohedral Sb.", "Our list of phases has no other structure of this formula, so none was compared."], "structure": {"cell": {"a": 4.588, "c": 10.632}, "sites": [["Sr", "2g", 0, 0.5, 0.2425], ["Pd", "1a", 0, 0, 0], ["Pt", "1c", 0.5, 0.5, 0.5], ["Pt", "1d", 0, 0, 0.5], ["Pt", "2g", 0, 0.5, 0.8704], ["Sb", "1b", 0.5, 0.5, 0], ["Sb", "2g", 0, 0.5, 0.629]], "relaxed_in": "r²SCAN", "before_relaxation": {"source": "a calculated one from the Alexandria database", "space_group": "P-4m2", "cell": {"a": 4.614, "c": 10.739}, "sites": [["Sr", "2g", 0, 0.5, 0.2416], ["Pd", "1a", 0, 0, 0], ["Pt", "1c", 0.5, 0.5, 0.5], ["Pt", "1d", 0, 0, 0.5], ["Pt", "2g", 0, 0.5, 0.8685], ["Sb", "1b", 0.5, 0.5, 0], ["Sb", "2g", 0, 0.5, 0.6281]]}}, "values": {"formation_energy_eV_per_atom": -0.793, "energy_above_hull_meV_per_atom": 24, "cohesive_energy_eV_per_atom": 4.6, "band_gap_eV": 0.0, "states_at_fermi_level_per_eV_per_atom": 0.5, "unenhanced_sommerfeld_coefficient_mJ_per_K2_per_mol_of_atoms": 1.18, "density_g_per_cm3": 10.59, "volume_Å3_per_atom": 22.38, "magnetic_order": "none", "formation_energy_with_spin_orbit_eV_per_atom": -0.761, "band_gap_with_spin_orbit_eV": 0.0, "states_at_fermi_level_with_spin_orbit_per_eV_per_atom": 0.5, "dimensions_of_bonding": 3, "is_polar": false, "nearest_neighbours_Å": {"Pt–Sb": 2.57, "Pd–Pt": 2.68, "Sr–Pd": 3.45}, "neighbours": {"Sr": "2 Pd at 3.45 Å, 6 Sb (2 at 3.45 and 4 at 3.52 Å) and 8 Pt (4 at 3.46 and 4 at 3.57 Å) [1 more Sb at 4.11 Å]", "Pd": "4 Pt at 2.68 Å, 4 Sb at 3.24 Å and 4 Sr at 3.45 Å [distorted cuboctahedron]", "Pt1 and Pt2": "4 Sb at 2.67 Å, 4 Pt at 3.24 Å and 4 Sr at 3.57 Å", "Pt3": "3 Sb (1 at 2.57 and 2 at 2.68 Å), 2 Pd at 2.68 Å and 4 Sr at 3.46 Å", "Sb1": "4 Pt at 2.68 Å, 4 Pd at 3.24 Å and 4 Sr at 3.45 Å [distorted cuboctahedron]", "Sb2": "5 Pt (1 at 2.57 and 4 at 2.67 Å) and 4 Sr at 3.52 Å [1 more Sr at 4.11 Å]"}, "lowest_mixture_of_other_formulas": [{"formula": "Sr2PdPt3Sb4", "space_group": "P-4m2", "share_of_atoms": 0.724, "formation_energy_eV_per_atom": -0.86, "structure_is_from": "Alexandria"}, {"formula": "Sr2Pt7", "space_group": "R-3m", "share_of_atoms": 0.155, "formation_energy_eV_per_atom": -0.725, "structure_is_from": "Alexandria"}, {"formula": "SrPt3", "space_group": "R-3m", "share_of_atoms": 0.083, "formation_energy_eV_per_atom": -0.782, "structure_is_from": "OQMD"}, {"formula": "Pd8Sb3", "space_group": "R-3c", "share_of_atoms": 0.038, "formation_energy_eV_per_atom": -0.45, "structure_is_from": "the Materials Project"}], "energy_above_that_mixture_meV_per_atom": 24}, "notes_on_the_results": {"notes": ["No lower state came from starting with parallel or opposed spins."]}, "run_times": {"relaxation_and_ground_state": ["The learned potential PET-MAD, first guess at the structure, which DFT may not use (10 atoms): 11 s on 4 vCPUs (AMD EPYC).", "Our DFT code, r²SCAN single point, 8 runs: from 12 s (10 atoms, 144 k-points, light settings) to 70 s (20 atoms, 72 k-points, spin-polarised, light settings) on 4 vCPUs (AMD EPYC), summing to 4.2 min.", "Our DFT code, r²SCAN single point (20 atoms, 72 k-points, spin-polarised, light settings): 23 s on 16 vCPUs (AMD EPYC).", "Our DFT code, r²SCAN relaxation, 2 runs (10 atoms): 9 s (192 k-points, 5 steps) and 18 s (384 k-points, 6 steps) on 16 vCPUs (AMD EPYC).", "Our DFT code, r²SCAN single point with band energies (10 atoms, 196 k-points, bands at 121 k-points): 18 s on 16 vCPUs (AMD EPYC).", "Our DFT code, r²SCAN single point with density of states (10 atoms, 147 k-points, 1,176-point k-mesh for the density of states): 18 s on 16 vCPUs (AMD EPYC).", "Our DFT code, r²SCAN+SOC single point with density of states (10 atoms, 147 k-points, 1,176-point k-mesh for the density of states): 49 s on 16 vCPUs (AMD EPYC).", "Together these used 54 vCPU-minutes."]}}